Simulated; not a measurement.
{"formula": "Na2BaNb2O7", "space_group": "Imm2", "property": "refractive index and optical absorption", "method": {"name": "r²SCAN by independent particles, moved to HSE06's gap, without excitons, local fields, phonons or spin–orbit coupling", "program": "dft", "known_error": "In our tests on 54 crystals with direct gaps over 1.2 eV, it missed the refractive index measured below the gap by 3% on average, while Abbe numbers were about a quarter too high, and absorption near the edge was often only half the measured."}, "notes": ["The onsets share the error of HSE06's gap. In our tests on 25 oxides of early transition metals to which it gave 2 to 4 eV, HSE06 missed the measured gap, mostly an edge of absorption, by 0.4 eV on average, and was usually too wide.", "The remaining notes are on the crystal's structure and ground state.", "The gap in r²SCAN is typically 20 to 30% too narrow, by our tests."], "structure": {"cell": {"a": 4.004, "b": 19.304, "c": 4.231}, "sites": [["Na", "4d", 0, 0.2591, 0], ["Ba", "2a", 0, 0, 0.4724], ["Nb", "4d", 0, 0.3914, 0.4549], ["O", "2b", 0, 0.5, 0.5113], ["O", "4d", 0, 0.0997, -0.0009], ["O", "4d", 0, 0.296, 0.5035], ["O", "4d", 0, 0.3967, 0.0141]], "relaxed_in": "r²SCAN", "starting_structure": "a calculated one from the Alexandria database"}, "values": {"refractive_index_at_long_wavelengths": 2.03, "electronic_permittivity": 4.1, "refractive_index_at_589_nm": 2.08, "refractive_index_at_589_nm_by_polarisation": {"along a": 2.1, "along b": 2.11, "along c": 2.03}, "birefringence_at_long_wavelengths": 0.07, "birefringence_at_589_nm": 0.078, "abbe_number": 26, "onset_of_direct_absorption_at_1_per_μm_eV": 4.53, "onset_above_band_gap_eV": 0.66, "onset_of_direct_absorption_at_10_per_μm_eV": 5.15, "direct_absorption_at_589_nm_per_μm": 0, "efficiency_of_an_ideal_solar_cell_0.5_μm_thick_by_direct_absorption_percent": 0.0}, "ground_state": {"method": "r²SCAN", "program": "dft", "energy_above_hull_meV_per_atom": 30, "magnetic_order": "none"}, "notes_on_the_results": {"notes": ["Every transition is moved up by 0.99 eV, which makes the least direct gap 4.48 eV, as in HSE06. The band gap in HSE06 is 3.86 eV, and without phonons nothing is absorbed between the two.", "The transition across r²SCAN's least direct gap, at Γ, is forbidden or nearly so: its Kane energy 2|p|²/m is under 0.01 eV. The first transition at that point whose mean Kane energy is 1 eV or more lies 0.61 eV higher.", "Some polarisation reaches 1 per μm at 4.50 eV, and at 5.08 eV all of them do, a spread of 0.59 eV. By axis, it is first reached at 4.50 eV along a, 4.84 eV along b and 5.08 eV along c.", "Up to 11 eV, the mean ε₂, smoothed by 0.1 eV, has peaks of 8.1 at 6.6 eV and 5.0 at 9.5 eV."]}, "run_times": {"this_property": ["HSE06 single point with band energies (12 atoms, 64 k-points, bands at 3 k-points): 27 s on 16 vCPUs (Intel Xeon).", "r²SCAN single point with independent-particle optics (12 atoms, 100 k-points, 50-point k-mesh for the optics, 99 bands, k·p interpolation between the k-points): 78 s on 4 vCPUs (Intel Xeon).", "r²SCAN single point with independent-particle optics (12 atoms, 100 k-points, 1 k-point for the optics, 35 empty bands): 33 s on 4 vCPUs (Intel Xeon).", "Together these used 15 vCPU-minutes."]}}